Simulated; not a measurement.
{"formula": "GdAlO3", "space_group": "Pnma", "property": "core-level binding energy in X-ray photoemission", "of": {"line": "O 1s"}, "method": {"name": "HSE06 without the valence electrons' spin–orbit coupling, with a core electron taken out of one atom in a supercell of 80 atoms, and the valence electrons relaxed (ΔSCF)", "program": "dft", "known_error": "In our tests without moments, this calculation in HSE06 missed 25 measured lines of B to Ti by 0.45 eV on average, mostly on the low side."}, "notes": ["The spins were started in the crystal's antiferromagnetic order.", "The hole leaves the supercell charged. The DFT code adds 0.48 eV for its periodic images, with the electrons' permittivity of 4.5 to 4.7 that it gives in PBEsol.", "Counted from the valence band's top, an energy tells as much of that top as of the atom's charge, and a spectrum that is counted from the Fermi level would lie higher.", "The sites of O are numbered as the structure lists them, and a value without a site is the mean over its atoms.", "The energies are the calculation's own, with no measured line to set their scale. In the supercell, the DFT code's search for a lower state of the electrons was off. Satellites, vibrations and surfaces are left out.", "The remaining notes are on the crystal's structure and ground state.", "The gap in r²SCAN is typically 20 to 30% too narrow, by our tests.", "r²SCAN can choose the wrong magnetic order, or give one to a crystal that really has none."], "values": {"binding_energy_from_the_valence_band_top_eV": 526.54, "binding_energy_from_the_valence_band_top_by_site_eV": {"O1": 526.54, "O2": 526.54}, "counted_from": "the valence band's top"}, "structure": {"cell": {"a": 5.307, "b": 7.444, "c": 5.247}, "sites": [["Gd", "4c", 0.0396, 0.25, 0.4911], ["Al", "4a", 0, 0, 0], ["O", "4c", 0.4849, 0.25, 0.5742], ["O", "8d", 0.2147, 0.5395, 0.7152]], "relaxed_in": "r²SCAN", "starting_structure": "a measured one from the Crystallography Open Database"}, "ground_state": {"method": "r²SCAN", "program": "dft", "energy_above_hull_meV_per_atom": 0, "magnetic_order": "antiferromagnetic"}, "notes_on_the_results": {"notes": ["The same calculation in plain r²SCAN gives a mean of 527.97 eV. Part of that difference is the core's own, and alike in all of the element's crystals."]}, "run_times": {"this_property": ["HSE06 single point (20 atoms, 32 k-points, spin-polarised): 50 s on 16 vCPUs (AMD EPYC).", "PBEsol DFPT permittivity and Born charges with their ground state (20 atoms, 54 k-points, 96-point k-mesh for the field's response in a reduced basis, spin-polarised): 2.0 min on 16 vCPUs (AMD EPYC).", "pydefect, image-charge correction: 2 s on 4 vCPUs (AMD EPYC).", "HSE06 ΔSCF core-level binding energy from a ground state and a core-hole run, 2 runs (80 atoms, 8 k-points, spin-polarised): 22 to 28 min each on 32 vCPUs (AMD EPYC).", "r²SCAN single point (20 atoms, 32 k-points, spin-polarised): 22 s on 4 vCPUs (AMD EPYC).", "r²SCAN ΔSCF core-level binding energy from a ground state and a core-hole run, 2 runs (80 atoms, 8 k-points, spin-polarised): 2.0 to 2.4 min each on 16 vCPUs (AMD EPYC).", "Together these used 29 vCPU-hours."]}}